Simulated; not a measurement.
{"formula": "RhIrGa2", "space_group": "P4/mmm", "property": "plasma frequency and Fermi velocity", "method": {"name": "r²SCAN", "program": "The DFT code and BoltzTraP2 26.3.1", "known_error": "In our tests on 28 metals, its plasma frequencies missed the measured ones by 13% in the median and were mostly too high, most of all in the magnets Fe and FeSn, at 1.7 and 2.6 times the measured."}, "notes": ["BoltzTraP2 interpolated the bands from 816 irreducible k-points. The sums over the Fermi surface are at 300 K, without spin–orbit coupling. The plasma frequency is Drude's, unscreened. All electrons are taken to have one mean free path λ, which isn't calculated. Correlations that make electrons heavier are left out."], "values": {"plasma_frequency_eV": 5.01, "rms_fermi_velocity_1e5_m_per_s": 6.22, "resistivity_times_mean_free_path_1e-16_ohm_m2": 15.4, "lowest_plasma_frequency_eV": 4.86, "highest_plasma_frequency_eV": 5.09, "resistivity_times_mean_free_path_along_best_axis_1e-16_ohm_m2": 15.0, "resistivity_times_mean_free_path_along_worst_axis_1e-16_ohm_m2": 16.2}, "structure": {"cell": {"a": 3.013, "c": 6.031}, "sites": [["Rh", "1a", 0, 0, 0], ["Ir", "1b", 0, 0, 0.5], ["Ga", "2h", 0.5, 0.5, 0.2462]], "relaxed_in": "r²SCAN", "starting_structure": "a calculated one from the Open Quantum Materials Database"}, "ground_state": {"method": "r²SCAN", "program": "dft", "energy_above_hull_meV_per_atom": 1, "magnetic_order": "none"}, "notes_on_the_results": {"notes": ["The plasma frequency is 5.09 eV in the ab plane and 4.86 along c, with a root mean square of 5.01. On their own k-mesh, these sums have 0.34 states per eV and atom at the Fermi level.", "The resistivity times λ is 15.0 × 10⁻¹⁶ Ω m² in the ab plane and 16.2 along c, with a harmonic mean of 15.4."]}, "run_times": {"this_property": ["r²SCAN single point with band energies, 5 runs (4 atoms, 810 k-points): from 7 s (bands at 320 k-points) to 12 s (bands at 816 k-points) on 4 vCPUs (AMD EPYC), summing to 44 s.", "BoltzTraP2, band interpolation and Boltzmann transport, 3 runs (4 atoms, 5 bands): from 11 s (324 irreducible k-points) to 16 s (816 irreducible k-points) on 4 vCPUs (AMD EPYC), summing to 40 s.", "Together these used 5.6 vCPU-minutes."]}}